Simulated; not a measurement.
{"formula": "Li2Ta4O11", "space_group": "R-3c", "property": "phonon spectrum", "method": {"name": "harmonic phonons by finite displacements in r²SCAN", "program": "The DFT code for the forces and phonopy 4.13 for the interpolation, with our own scripts for the force constants and sums", "known_error": "In our tests of r²SCAN on insulators without moments, the highest optical frequency at Γ, without any longitudinal shift, was typically 1.3% from the measured one (91 crystals) and the entropy at 298 K 1.2% (62), with nine in ten within about 6 and 4%, but one soft polar mode was 30% too low."}, "notes": ["The force constants are from frozen waves at 4 distinct wavevectors, on a superlattice that is at least 12 Å across.", "The LO–TO splitting is from Born charges and ε∞ found by perturbation theory with r²SCAN.", "The optical frequencies at Γ are without the shift of the longitudinal modes.", "The sums over the modes are given whether or not the crystal survives to each temperature, and leave out anharmonicity and thermal expansion.", "An instability between the calculated wavevectors could be missed, as could a weak one to a uniform strain.", "The Debye temperature is that of a Debye spectrum with the same mean frequency, and can lie far from the usual one, which rests on the sound waves.", "The dispersion's lines are in the reciprocal axes of the conventional cell, and run from Γ up to the wave that doubles the primitive cell. A point with * is interpolated, which is least sure for the lowest branches, and can make a real mode imaginary. At ζ = 0 the longitudinal modes have their shift for that direction. Only the lowest and the highest modes are listed, and … stands for the rest.", "Wavevectors q are in the reciprocal axes of the conventional cell.", "The values leave out spin–orbit coupling.", "The remaining notes are on the crystal's structure and ground state.", "In a wide-gap oxide of Ti, V, Nb, Ta, Mo or W, the gap in r²SCAN is typically 0 to 15% below the measured edge of absorption, by our tests.", "With spin–orbit coupling a gap in r²SCAN is usually too narrow, so it needn't be nearer the real one than the gap without."], "values": {"has_imaginary_modes": false, "highest_frequency_cm-1": 917, "optical_frequencies_at_gamma_cm-1": [61, 61, 66, 66, 117, 117, 118, 118, 122, 124, 126, 126, 166, 172, 172, 175, 175, 175, 184, 184, 186, 192, 192, 198, 202, 202, 203, 203, 207, 220, 220, 223, 228, 228, 236, 246, 246, 252, 256, 274, 274, 294, 322, 322, 323, 325, 325, 332, 332, 337, 337, 337, 337, 348, 365, 375, 377, 379, 381, 381, 391, 391, 417, 421, 421, 431, 432, 432, 484, 485, 494, 507, 507, 512, 512, 518, 530, 532, 534, 534, 560, 560, 630, 630, 643, 643, 645, 645, 687, 687, 693, 693, 834, 878, 886, 896, 896, 896, 896], "highest_longitudinal_frequency_at_gamma_cm-1": 917, "frequencies_at_zone_boundary_cm-1": {"q = (0, 0, 3/2)": [43, 43, 43, 43, 81, 81, 94, 94, 94, 94, 125, 125, 125, 125, 172, 172, 173, 173, 173, 173, 184, 184, 190, 190, 190, 190, 201, 201, 201, 201, 206, 206, 217, 217, 217, 217, 234, 234, 256, 256, 274, 274, 274, 274, 307, 307, 316, 316, 316, 316, 334, 334, 336, 336, 336, 336, 369, 369, 382, 382, 386, 386, 386, 386, 420, 420, 428, 428, 428, 428, 484, 484, 488, 488, 511, 511, 511, 511, 525, 525, 545, 545, 545, 545, 638, 638, 638, 638, 643, 643, 690, 690, 690, 690, 830, 830, 882, 882, 896, 896, 896, 896], "q = (0, 1/2, 1)": [46, 49, 58, 67, 72, 88, 97, 104, 111, 119, 119, 129, 130, 134, 137, 141, 155, 158, 162, 168, 181, 182, 183, 186, 194, 195, 201, 201, 203, 206, 219, 219, 222, 223, 223, 226, 240, 242, 251, 256, 272, 273, 276, 281, 288, 294, 296, 303, 315, 319, 320, 323, 327, 331, 335, 351, 358, 372, 375, 381, 388, 394, 406, 408, 415, 416, 424, 429, 434, 447, 456, 472, 475, 491, 495, 497, 507, 515, 523, 538, 550, 567, 597, 605, 610, 618, 623, 635, 664, 668, 679, 690, 729, 731, 801, 808, 853, 859, 874, 886, 901, 907], "q = (1/2, 0, 1/2)": [65, 65, 80, 80, 89, 89, 91, 91, 97, 97, 115, 115, 133, 133, 150, 150, 155, 155, 171, 171, 182, 182, 184, 184, 193, 193, 200, 200, 213, 213, 218, 218, 223, 223, 230, 230, 238, 238, 252, 252, 272, 272, 279, 279, 286, 286, 306, 306, 311, 311, 332, 332, 334, 334, 342, 342, 368, 368, 380, 380, 384, 384, 407, 407, 410, 410, 422, 422, 449, 449, 461, 461, 474, 474, 505, 505, 511, 511, 534, 534, 558, 558, 593, 593, 617, 617, 629, 629, 666, 666, 685, 685, 730, 730, 804, 804, 855, 855, 880, 880, 905, 905]}, "dispersion_cm-1": {"(ζ, 0, 0)": {"ζ = 0": [0, 0, 0, 61, 61, 66, 74, 117, 117, 118, 118, 122, 124, 126, 134, 166, 172, 172, 175, 175, "…", 878, 886, 896, 896, 896, 917], "ζ = 3/4*": [47, 55, 66, 67, 80, 85, 90, 92, 92, 119, 121, 127, 130, 135, 144, "…", 874, 890, 894, 902, 909], "ζ = 3/2": [46, 49, 58, 67, 72, 88, 97, 104, 111, 119, 119, 129, 130, 134, 137, "…", 859, 874, 886, 901, 907]}, "(ζ, ζ, 0)": {"ζ = 0": [0, 0, 0, 61, 61, 66, 74, 117, 117, 118, 118, 122, 124, 126, 134, 166, 172, 172, 175, 175, "…", 878, 886, 896, 896, 896, 917], "ζ = 1/3*": [54, 58, 60, 61, 65, 74, 74, 98, 105, 107, 113, 125, 129, 136, 144, "…", 848, 885, 885, 895, 896], "ζ = 1/2": [46, 49, 58, 67, 72, 88, 97, 104, 111, 119, 119, 129, 130, 134, 137, "…", 859, 874, 886, 901, 907]}, "(0, 0, ζ)": {"ζ = 0": [0, 0, 0, 61, 61, 66, 66, 117, 117, 118, 118, 122, 126, 126, 166, 172, 172, 175, 175, 175, 184, 184, 186, 186, 192, 192, "…", 834, 878, 886, 896, 896, 896, 896], "ζ = 3/4*": [24, 24, 43, 56, 56, 76, 76, 108, 108, 111, 122, 122, 126, 126, 168, 172, 172, 174, 174, 174, 185, 185, 186, 186, 192, 192, "…", 833, 879, 885, 896, 896, 896, 896], "ζ = 3/2": [43, 43, 43, 43, 81, 81, 93, 93, 93, 93, 125, 125, 125, 125, 171, 171, 173, 173, 173, 173, 184, 184, 190, 190, 190, 190, 201, 201, 201, 201, 206, 206, 217, 217, 217, 217, 234, 234, 256, 256, 274, 274, 274, 274, 307, 307, "…", 643, 643, 690, 690, 690, 690, 830, 830, 882, 882, 896, 896, 896, 896]}}, "density_of_states": {"bin_width_cm-1": 50, "percent_of_modes": [1, 7, 7, 11, 12, 7, 10, 7, 6, 5, 6, 3, 4, 4, 2, 1, 2, 4, 1]}, "mean_frequency_cm-1": 371, "mean_frequency_by_element_cm-1": {"Li": 265, "Ta": 178, "O": 461}, "debye_temperature_of_the_mean_frequency_K": 712, "widest_gap_cm-1": 26, "branch_groups": [{"branches": 94, "range_cm-1": [0, 752], "kinetic_energy_percent": {"O": 62, "Ta": 25, "Li": 13}}, {"branches": 2, "range_cm-1": [778, 834], "kinetic_energy_percent": {"O": 95}}, {"branches": 6, "range_cm-1": [847, 917], "kinetic_energy_percent": {"O": 98}}], "zero_point_energy_meV_per_atom": 69.1, "vibrational_free_energy_meV_per_atom": {"50 K": 69, "100 K": 67, "200 K": 58, "298 K": 42, "600 K": -44, "1000 K": -212}, "vibrational_entropy_J_per_K_mol_atoms": {"50 K": 1.3, "100 K": 4.8, "200 K": 12.6, "298 K": 19.3, "600 K": 34.1, "1000 K": 46.2}, "isochoric_heat_capacity_J_per_K_mol_atoms": {"50 K": 2.8, "100 K": 7.7, "200 K": 14.9, "298 K": 18.8, "600 K": 22.9, "1000 K": 24.2}, "isochoric_specific_heat_at_298_K_J_per_g_K": 0.349, "mean_on_site_force_constant_N_per_m": {"Li": 33, "Ta": 500, "O": 244}, "rms_displacement_along_one_axis_at_298_K_Å": {"Li": 0.16, "Ta": 0.063, "O": 0.082}, "rms_displacement_along_one_axis_at_0_K_Å": {"Li": 0.104, "Ta": 0.028, "O": 0.055}, "rms_displacement_by_axis_at_298_K_Å": {"Li": {"c": 0.111, "perpendicular to c": 0.18}, "Ta": {"c": 0.062, "perpendicular to c": 0.064}, "O": {"c": 0.081, "perpendicular to c": 0.082}}}, "structure": {"cell": {"a": 6.219, "c": 36.579}, "sites": [["Li", "12c", 0, 0, 0.1476], ["Ta", "6b", 0, 0, 0], ["Ta", "18e", 0.3586, 0, 0.25], ["O", "12c", 0, 0, 0.0933], ["O", "18e", 0.756, 0, 0.25], ["O", "36f", 0.0575, 0.2872, 0.531]], "relaxed_in": "r²SCAN", "starting_structure": "a calculated one from the Materials Project"}, "ground_state": {"method": "r²SCAN", "program": "dft", "energy_above_hull_meV_per_atom": 31, "magnetic_order": "none"}, "notes_on_the_results": {"notes": ["The zone's boundary is listed only where a wave doubles the cell. The softest mode there has 82% of its kinetic energy on Ta and 16% on O, and moves the atoms mostly perpendicular to c."]}, "run_times": {"this_property": ["r²SCAN single point (34 atoms, 32 k-points): 17 s on 4 vCPUs (AMD EPYC).", "r²SCAN single point, 83 runs: from 12 s (34 atoms, 32 k-points) to 38 s (68 atoms, 16 k-points) on 16 vCPUs (AMD EPYC), summing to 34 min.", "r²SCAN DFPT permittivity and Born charges with their ground state (34 atoms, 32 k-points, further k-points of its own for the field's response): 21 s on 16 vCPUs (AMD EPYC).", "phonopy, phonon spectrum and thermal properties from given force constants (34 atoms): 10 s on 4 vCPUs (AMD EPYC).", "phonopy, phonon density of states from given force constants (34 atoms): 5 s on 4 vCPUs (AMD EPYC).", "phonopy, phonon dispersion from given force constants (34 atoms): 3 s on 4 vCPUs (AMD EPYC).", "Together these used 9.1 vCPU-hours."]}}